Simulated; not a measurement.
{"formula": "Li2NpSe3", "space_group": "Cmmm", "property": "band gap", "method": {"name": "HSE06, without phonons or spin–orbit coupling", "program": "dft", "known_error": "We have no test on such magnets, and in our tests on four magnetic dioxides of actinides HSE06 missed the measured gap by 0.3 eV on average."}, "notes": ["Whether the gap is direct is judged in the zone of the magnetic cell, which is twice as large as the crystal's primitive cell and folds its bands.", "Spin–orbit coupling, which is left out, splits a partly filled f shell, and may change this gap markedly.", "The remaining notes are on the crystal's structure and ground state.", "A partly filled 5f shell has several states in r²SCAN, and a calculation can end in one that is up to 0.1 eV per atom above the lowest, with another gap and another ranking of the magnetic orders.", "The ground state's moments on neptunium are the spins alone, without the orbital moments that spin–orbit coupling brings. The real moments on neptunium, and their order, may be quite different, or they may vanish.", "r²SCAN puts the filled 5f levels of neptunium too high and the empty ones too low, so the real gap may be much wider than r²SCAN's.", "r²SCAN can choose the wrong magnetic order, or give one to a crystal that really has none."], "values": {"band_gap_eV": 1.69, "gap_type": "indirect", "least_direct_gap_eV": 1.79, "band_gap_with_spin_orbit_eV": null}, "structure": {"cell": {"a": 5.666, "b": 12.508, "c": 4.189}, "sites": [["Li", "4i", 0, 0.1388, 0], ["Np", "2c", 0.5, 0, 0.5], ["Se", "2d", 0, 0, 0.5], ["Se", "4i", 0, 0.3502, 0]], "relaxed_in": "r²SCAN", "starting_structure": "a calculated one, made by putting other elements into a structure from the Materials Project or the Crystallography Open Database and relaxing it with the learned potential PET-OMat"}, "ground_state": {"method": "r²SCAN", "program": "dft", "energy_above_hull_meV_per_atom": 14, "band_gap_eV": 0.7, "band_gap_with_spin_orbit_eV": 0.69, "magnetic_order": "antiferromagnetic"}, "notes_on_the_results": {"notes": ["HSE06 with spin–orbit coupling isn't set up here for magnets. The change that the coupling makes in r²SCAN would leave a gap of 1.68 eV, but what it does to this partly filled shell there needn't hold in HSE06.", "The remaining notes are on the crystal's structure and ground state.", "The crystal lies 14 meV per atom above another structure of this formula, one from Alexandria in space group Fddd."]}, "run_times": {"this_property": ["HSE06 single point with band energies, 2 runs (12 atoms, 30 k-points, bands at 8 k-points, spin-polarised): 7.1 to 29 min each on 16 vCPUs.", "PBEsol+U single point, 2 runs (12 atoms, 12 k-points, spin-polarised): 24 to 70 s each on 4 vCPUs (AMD EPYC).", "PBEsol+U search for the lowest filling of the orbitals (12 atoms, 12 k-points, spin-polarised, light settings): 8.2 min on 4 vCPUs (AMD EPYC).", "Together these used 10 vCPU-hours."]}}